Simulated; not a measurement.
{"formula": "CuAu2InO6", "space_group": "C2/c", "property": "effective masses", "method": {"name": "r²SCAN+rVV10 without spin–orbit coupling or phonons, as the bare bands' conductivity masses, averaged over each edge's carriers at 300 K", "program": "The DFT code and BoltzTraP2 26.3.1"}, "notes": ["The layers lie in the ab plane.", "By the lengths of its bonds it only just counts as layered, so the mass within its layers needn't be that of separate sheets.", "A carrier's mass is the harmonic mean over directions.", "The distance to the next band is the least at one k-point, among the states within 0.1 eV of the edge.", "Spin–orbit coupling on its heavy atoms can change the masses markedly.", "Coordinates of k are in the reciprocal axes of the conventional cell.", "The remaining notes are on the crystal's structure and ground state.", "r²SCAN binds monovalent Cu in oxides too weakly against divalent Cu and the metal, by about 0.1 eV for each Cu atom in our test against measurement. So it makes Cu₂O unstable against CuO and Cu, though the real one is stable.", "r²SCAN+rVV10 puts Cu's and Ag's filled d levels too high, so such a compound's gap is typically 0.8 to 1.5 eV too narrow, and can close."], "caution": "Some of these results are doubtful; see the notes after them.", "values": {"electron_mass_mₑ": 1.7, "electron_masses_by_direction_mₑ": {"at 2° from [101]": 1.1, "along b": 1.3, "at 23° from c": 19}, "electron_mass_within_layers_mₑ": 1.4, "electron_density_of_states_mass_mₑ": 4.5, "effective_density_of_conduction_states_at_300_K_per_cm3": 2.4e+20, "conduction_bottom_at": "zone-boundary point k = (0.5, 0.5, −0.5)", "distance_to_the_next_conduction_band_eV": 0.19, "hole_mass_mₑ": 3.8, "hole_masses_by_direction_mₑ": {"at 7° from a": 2.8, "along b": 3.6, "at 7° from the normal to the ab plane": 6.7}, "hole_mass_within_layers_mₑ": 3.1, "hole_density_of_states_mass_mₑ": 6.3, "effective_density_of_valence_states_at_300_K_per_cm3": 3.9e+20, "valence_top_at": "near k = (0, 0, 0.36)", "distance_to_the_next_valence_band_eV": 0.0}, "structure": {"cell": {"a": 11.459, "b": 6.509, "c": 7.006, "beta": 103.86}, "sites": [["Cu", "4e", 0, 0.1214, 0.25], ["Au", "8f", 0.247, 0.3656, 0.2444], ["In", "4e", 0, 0.6305, 0.25], ["O", "8f", 0.069, 0.3309, 0.1358], ["O", "8f", 0.079, 0.0884, 0.6492], ["O", "8f", 0.195, 0.3876, 0.8587]], "relaxed_in": "r²SCAN+rVV10", "starting_structure": "a calculated one from the Alexandria database"}, "ground_state": {"method": "r²SCAN+rVV10", "program": "dft", "energy_above_hull_meV_per_atom": 44, "magnetic_order": "none"}, "notes_on_the_results": {"notes": ["The gap of these bands, 0.73 eV, is well under HSE06's with spin–orbit coupling, 1.83, but HSE06 can overstate the gaps of such compounds, so either may be the nearer."], "on_the_method": {"known_error": "We have no test on bands as narrow as its holes', whose masses depend strongly on the functional, and whose real carriers often hop as small polarons."}}, "run_times": {"this_property": ["r²SCAN+rVV10 single point with band energies, 6 runs (20 atoms, 96 k-points): from 9 s (bands at 1 k-point) to 54 s (bands at 320 k-points) on 16 vCPUs (AMD EPYC), summing to 2.8 min.", "BoltzTraP2, band interpolation and Boltzmann transport (20 atoms, 7 bands, 593 irreducible k-points): 7 s on 4 vCPUs (Intel Xeon).", "Together these used 45 vCPU-minutes."]}}